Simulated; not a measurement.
{"formula": "MgTiNi2Sn2", "space_group": "R3m", "property": "Bader charges", "method": {"name": "r²SCAN, with Bader's analysis of the density", "program": "our DFT code", "known_error": "In our tests on over 100 crystals, our DFT code's and VASP's mean charges of an element differed by 0.01 e in the median, and by about 0.3 e at most, in perchlorates, where our DFT code's match a calculation with all the electrons."}, "notes": ["Sites are numbered by element in the order of the structure's list, and are given only where an element's atoms differ by 0.05 e or more.", "A Bader charge is not an oxidation state: in a salt it's usually smaller, and in an alloy it also counts how the atoms share the space.", "Our own script averages the atoms' charges, and gives any maximum of the density on a bond between two like atoms of a non-metal or metalloid to those atoms.", "Electrons between the atoms, as in an electride, count as an atom's unless the density has a maximum there.", "The values leave out spin–orbit coupling."], "values": {"mean_charges_e": {"Mg": 1.58, "Ti": 1.4, "Ni": -1.15, "Sn": -0.34}, "charges_of_unlike_sites_e": {"Sn1": -0.18, "Sn2": -0.5}, "mean_basin_volumes_Å3": {"Mg": 6.1, "Ti": 11.4, "Ni": 19.0, "Sn": 26.1}}, "structure": {"cell": {"a": 4.217, "c": 20.999}, "sites": [["Mg", "3a", 0, 0, 0], ["Ti", "3a", 0, 0, 0.4949], ["Ni", "3a", 0, 0, 0.1258], ["Ni", "3a", 0, 0, 0.6174], ["Sn", "3a", 0, 0, 0.2458], ["Sn", "3a", 0, 0, 0.7475]], "relaxed_in": "r²SCAN", "starting_structure": "a calculated one, made by putting other elements into a structure from the Materials Project or the Crystallography Open Database and relaxing it with the learned potential PET-OMat"}, "ground_state": {"method": "r²SCAN", "program": "our DFT code", "energy_above_hull_meV_per_atom": 64, "magnetic_order": "none"}, "run_times": {"this_property": ["Our DFT code, r²SCAN single point with Bader charges (6 atoms, 864 k-points): 25 s on 4 vCPUs (AMD EPYC)."]}}